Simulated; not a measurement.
{"formula": "Al2Si2O5(OH)4", "space_group": "Cc", "property": "Bader charges", "method": {"name": "r²SCAN+rVV10, with Bader's analysis of the density", "program": "our DFT code", "known_error": "In our tests on over 100 crystals, our DFT code's and VASP's mean charges of an element differed by 0.01 e in the median, and by about 0.3 e at most, in perchlorates, where our DFT code's match a calculation with all the electrons."}, "notes": ["Sites are numbered by element in the order of the structure's list, and are given only where an element's atoms differ by 0.05 e or more.", "A Bader charge is not an oxidation state: in a salt it's usually smaller, and in an alloy it also counts how the atoms share the space.", "Our own script averages the atoms' charges, and gives any maximum of the density on a bond between two like atoms of a non-metal or metalloid to those atoms.", "The remaining notes are on the crystal's structure and ground state.", "The gap in r²SCAN+rVV10 is typically 20 to 30% too narrow, by our tests."], "values": {"mean_charges_e": {"Al": 2.6, "H": 0.61, "Si": 3.35, "O": -1.59}, "charges_of_unlike_sites_e": {"O1": -1.49, "O2": -1.69, "O3": -1.68, "O4": -1.46, "O5": -1.48, "O6": -1.45, "O7": -1.7, "O8": -1.69, "O9": -1.68}, "mean_basin_volumes_Å3": {"Al": 3.2, "H": 2.4, "Si": 2.7, "O": 15.5}}, "structure": {"cell": {"a": 5.115, "b": 8.864, "c": 14.312, "beta": 94.86}, "sites": [["Al", "4a", 0, 0.089, 0], ["Al", "4a", 0.0064, 0.2464, 0.4992], ["H", "4a", 0.1407, 0.2398, 0.8669], ["H", "4a", 0.1181, 0.078, 0.3676], ["H", "4a", 0.0774, 0.4849, 0.4144], ["H", "4a", 0.4278, 0.1729, 0.5793], ["Si", "4a", 0.39, 0.1038, 0.1908], ["Si", "4a", 0.4023, 0.4322, 0.1914], ["O", "4a", 0.1141, 0.0783, 0.435], ["O", "4a", 0.1243, 0.4891, 0.2231], ["O", "4a", 0.1314, 0.0425, 0.238], ["O", "4a", 0.1722, 0.3942, 0.4323], ["O", "4a", 0.1749, 0.2342, 0.9341], ["O", "4a", 0.3326, 0.2668, 0.5742], ["O", "4a", 0.333, 0.1153, 0.0787], ["O", "4a", 0.4067, 0.4236, 0.0792], ["O", "4a", 0.4595, 0.2668, 0.238]], "relaxed_in": "r²SCAN+rVV10", "starting_structure": "a measured one from the Crystallography Open Database"}, "ground_state": {"method": "r²SCAN+rVV10", "program": "our DFT code", "energy_above_hull_meV_per_atom": 9, "magnetic_order": "none"}, "run_times": {"this_property": ["Our DFT code, r²SCAN+rVV10 single point with Bader charges (34 atoms, 120 k-points): 27 s on 16 vCPUs (AMD EPYC)."]}}